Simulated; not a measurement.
{"formula": "Li4TeO5", "space_group": "P-1", "property": "elastic stiffness", "method": {"name": "r²SCAN, from the stresses under strains of about 1% with the atoms relaxed, at 0 K", "program": "dft", "known_error": "In our tests of r²SCAN on semiconductors and insulators without moments, the bulk modulus was typically 6% from the measured one (167 crystals), and the shear modulus 4%, mostly too high (57)."}, "notes": ["The constants are the independent ones, in Voigt's notation, with x along a and y in the plane of a and b.", "The first three moduli are a polycrystal's, as Hill's means of Reuss's and Voigt's bounds, and they give the sound speeds and the Debye temperature. The hydrostatic bulk modulus is a single crystal's, in the limit of zero pressure. The minimum conductivity is Cahill's estimate of what vibrations alone would carry in the same solid fully disordered, at high temperature, and isn't the crystal's.", "An elastically stable crystal can still have unstable vibrations.", "The values leave out spin–orbit coupling.", "The remaining notes are on the crystal's structure and ground state.", "The gap in r²SCAN is typically 20 to 30% too narrow, by our tests."], "values": {"bulk_modulus_GPa": 83.4, "shear_modulus_GPa": 59.5, "young_modulus_GPa": 144, "poisson_ratio": 0.21, "elastically_stable": true, "elastic_constants_GPa": {"C11": 204, "C12": 21.0, "C13": 35.7, "C22": 174, "C23": 40.5, "C33": 200, "C44": 60.3, "C55": 66.3, "C66": 51.3, "C14": -0.8, "C15": 11.0, "C16": -4.3, "C24": -25.8, "C25": 16.5, "C26": 13.1, "C34": 12.5, "C35": -16.6, "C36": 15.7, "C45": 23.4, "C46": 10.6, "C56": 2.4}, "density_g_per_cm3": 4.29, "hydrostatic_bulk_modulus_GPa": 81.0, "bulk_modulus_bounds_GPa": [81.0, 85.8], "shear_modulus_bounds_GPa": [51.3, 67.6], "universal_anisotropy_index": 1.7, "bulk_over_shear_modulus": 1.4, "young_moduli_along_x_y_z_GPa": [192, 130, 162], "linear_compressibilities_along_x_y_z_per_TPa": [3.9, 5.43, 3.03], "longitudinal_sound_speed_km_per_s": 6.16, "transverse_sound_speed_km_per_s": 3.72, "mean_sound_speed_km_per_s": 4.12, "debye_temperature_K": 587, "minimum_lattice_thermal_conductivity_W_per_m_K": 1.7}, "structure": {"cell": {"a": 5.1, "b": 5.162, "c": 7.749, "alpha": 107.7, "beta": 101.99, "gamma": 101.72}, "sites": [["Li", "1a", 0, 0, 0], ["Li", "1f", 0.5, 0, 0.5], ["Li", "2i", 0.0739, 0.196, 0.6813], ["Li", "2i", 0.2043, 0.3861, 0.3961], ["Li", "2i", 0.271, 0.6058, 0.1127], ["Te", "2i", 0.3911, 0.7893, 0.788], ["O", "2i", 0.0755, 0.6101, 0.847], ["O", "2i", 0.1636, 0.817, 0.5725], ["O", "2i", 0.2812, 0.0097, 0.2494], ["O", "2i", 0.3677, 0.1688, 0.9561], ["O", "2i", 0.449, 0.4384, 0.6694]], "relaxed_in": "r²SCAN", "starting_structure": "a measured one from the Crystallography Open Database"}, "ground_state": {"method": "r²SCAN", "program": "dft", "energy_above_hull_meV_per_atom": 0, "magnetic_order": "none"}, "run_times": {"this_property": ["r²SCAN relaxation in a fixed cell for the elastic constants, 13 runs (20 atoms, 120 k-points): from 13 s (3 steps) to 23 s (6 steps) on 16 vCPUs (AMD EPYC), summing to 4.2 min."]}}